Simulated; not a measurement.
{"formula": "LiAlTeSe", "space_group": "Cc", "property": "refractive index and optical absorption", "method": {"name": "r²SCAN+rVV10 by independent particles, moved to HSE06's gap, without excitons, local fields, phonons or spin–orbit coupling", "program": "dft", "known_error": "In our tests on 54 crystals with direct gaps over 1.2 eV, it missed the refractive index measured below the gap by 3% on average, while Abbe numbers were about a quarter too high, and absorption near the edge was often only half the measured."}, "notes": ["If p, d or f levels of Te form a band edge, spin–orbit coupling mixes them, which can brighten a weak or forbidden transition, though not one that parity forbids, and can shrink the spread between polarisations.", "The onsets share the error of HSE06's gap. In our tests on 150 semiconductors to which it gave 1 to 4 eV, HSE06 missed the measured gap by 0.3 eV on average, and was up to about 1 eV too narrow in ionic ones.", "The remaining notes are on the crystal's structure and ground state.", "The gap in r²SCAN+rVV10 is typically 20 to 30% too narrow, by our tests.", "With spin–orbit coupling a gap in r²SCAN+rVV10 is usually too narrow, so it needn't be nearer the real one than the gap without."], "caution": "Some of these results are doubtful; see the notes after them.", "structure": {"cell": {"a": 8.622, "b": 8.643, "c": 6.965, "beta": 126.36}, "sites": [["Li", "4a", 0, 0.142, 0], ["Al", "4a", 0.0285, 0.3851, 0.4988], ["Te", "4a", 0.1539, 0.1313, 0.7495], ["Se", "4a", 0.1347, 0.3887, 0.2482]], "relaxed_in": "r²SCAN+rVV10", "starting_structure": "a calculated one, made by putting other elements into a structure from the Materials Project or the Crystallography Open Database and relaxing it with the learned potential PET-OMat"}, "values": {"refractive_index_at_long_wavelengths": 2.31, "electronic_permittivity": 5.33, "refractive_index_at_589_nm": 2.43, "refractive_index_at_589_nm_by_polarisation": {"at 22° from c": 2.41, "along b": 2.43, "at 58° from a": 2.46}, "birefringence_at_long_wavelengths": 0.04, "birefringence_at_589_nm": 0.054, "abbe_number": 14, "onset_of_direct_absorption_at_1_per_μm_eV": 3.81, "onset_above_band_gap_eV": 0.51, "onset_of_direct_absorption_at_10_per_μm_eV": 4.05, "direct_absorption_at_589_nm_per_μm": 0, "efficiency_of_an_ideal_solar_cell_0.5_μm_thick_by_direct_absorption_percent": 0.3}, "ground_state": {"method": "r²SCAN+rVV10", "program": "dft", "energy_above_hull_meV_per_atom": 11, "magnetic_order": "none"}, "notes_on_the_results": {"notes": ["Every transition is moved up by 0.43 eV, which makes the least direct gap 3.30 eV, as in HSE06. That is also its band gap.", "The transition across r²SCAN+rVV10's least direct gap, at Γ, is weak: its Kane energy 2|p|²/m is 0.02 eV, as a mean over polarisations. The first transition at that point whose mean Kane energy is 1 eV or more lies 0.44 eV higher.", "Direct absorption that is under 1 per μm, but can still matter in a thick piece, begins at the least direct gap of 3.30 eV.", "Some polarisation reaches 1 per μm at 3.76 eV, and at 3.94 eV all of them do, a spread of 0.18 eV. The first polarisation lies at 24° from c and the last at 6° from a, 83° apart.", "Up to 10 eV, the mean ε₂, smoothed by 0.1 eV, has a peak of 11 at 6.2 eV.", "Spin–orbit coupling, which is left out, narrows the least direct gap by 0.15 eV, and may move the onsets by as much."]}, "run_times": {"this_property": ["HSE06 single point with band energies (8 atoms, 48 k-points, bands at 6 k-points): 11 s on 16 vCPUs (AMD EPYC).", "r²SCAN+rVV10 single point with independent-particle optics (8 atoms, 80 k-points, 77 bands, k·p interpolation between the k-points): 59 s on 4 vCPUs (Intel Xeon).", "r²SCAN+rVV10 single point with independent-particle optics (8 atoms, 80 k-points, 1 k-point for the optics, 17 empty bands): 36 s on 4 vCPUs (Intel Xeon).", "Together these used 9.3 vCPU-minutes."]}}